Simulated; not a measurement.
{"formula": "GeAsTe", "space_group": "Pnna", "property": "electric field gradients and quadrupole couplings", "method": {"name": "r²SCAN+rVV10", "program": "dft", "known_error": "In our tests on 74 crystals, 83 quadrupole couplings of various elements lay typically 10% from the measured ones, and within 25% four times in five, though small ones can be far off."}, "notes": ["The gradients are for atoms at rest. Vzz is the tensor's principal value of largest size. A coupling is the size of eQVzz/h, for the isotope's tabulated quadrupole moment Q (Stone, IAEA, INDC(NDS)-0833, 2021). A site's number counts its element's sites in the structure's order.", "Spin–orbit coupling is left out, which can move the gradients at and beside Te. In our tests it moved some heavy elements' by next to nothing, and Bi's in Bi₂Se₃ by over half.", "The remaining notes are on the crystal's structure and ground state.", "Without spin–orbit coupling, a narrow gap in r²SCAN+rVV10 of a compound of Sb, Te, Hg or Tl can be too wide as well as too narrow."], "structure": {"cell": {"a": 5.294, "b": 10.399, "c": 12.845}, "sites": [["Ge", "4c", 0.25, 0, 0.2286], ["Ge", "4d", 0.7267, 0.25, 0.25], ["As", "8e", 0.0739, 0.5784, 0.853], ["Te", "8e", 0.0664, 0.668, 0.3974]], "relaxed_in": "r²SCAN+rVV10", "starting_structure": "a guess, made by putting other elements into another crystal's structure, and relaxing or resizing it with learned potentials"}, "values": {"sites": {"Ge1": {"Vzz_1e21_V_per_m2": -3.28, "asymmetry": 0.42, "isotope": "73Ge", "quadrupole_coupling_size_MHz": 15.6, "highest_NQR_line_MHz": 2.56}, "Ge2": {"Vzz_1e21_V_per_m2": -4.4, "asymmetry": 0.12, "isotope": "73Ge", "quadrupole_coupling_size_MHz": 20.9, "highest_NQR_line_MHz": 3.47}, "As": {"Vzz_1e21_V_per_m2": -14.0, "asymmetry": 0.45, "Vzz_axis": "at 66° to its shortest bond (to Ge)", "isotope": "75As", "quadrupole_coupling_size_MHz": 105, "highest_NQR_line_MHz": 54.3}, "Te": {"Vzz_1e21_V_per_m2": -56.8, "asymmetry": 0.28}}}, "ground_state": {"method": "r²SCAN+rVV10", "program": "dft", "energy_above_hull_meV_per_atom": 13, "magnetic_order": "none"}, "notes_on_the_results": {"notes": ["By Löwdin's projections, As's p orbital along the axis of Vzz holds 1.31 electrons, and the two across it 1.00 each on average. These counts move charge from anions to cations, so they compare only between sites with like neighbours, and to about 0.03 electron. In our tests such counts followed large changes of a gradient, but not always those of about 10%."]}, "run_times": {"this_property": ["r²SCAN+rVV10 single point with electric field gradients (24 atoms, 60 k-points): 22 s on 16 vCPUs (AMD EPYC).", "r²SCAN+rVV10 single point (24 atoms, 60 k-points): 29 s on 16 vCPUs (AMD EPYC).", "Together these used 14 vCPU-minutes."]}}